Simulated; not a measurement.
{"formula": "Sr3O2(AsO4)", "space_group": "Cmc2_1", "property": "surface energy and band edges", "of": {"face": "(2 2 1)", "terminations": ["half a plane of O, with O at 1.13 Å beneath it as cut", "O, with O at 0.21 Å, half a plane of O at 0.37 Å and O at 0.63 Å beneath it as cut"]}, "method": {"name": "r²SCAN on a slab", "program": "dft"}, "notes": ["The cut isn't flat, but goes round some atoms.", "The cut breaks 16.1 Sr–O (2.35 to 3.01 Å) bonds per nm², for the two new faces together.", "The slab's two sides differ, so its energy and stress are their means, and any pair of numbers is in the order of the terminations.", "The slab is bare and stoichiometric. A learned potential (PET-OMat) chose its cut and starting positions, from which r²SCAN relaxed it, with its middle held.", "The remaining notes are on the crystal's structure and ground state.", "Where the moments lie on non-metals, the gap in r²SCAN can be far narrower than a hybrid functional's.", "r²SCAN can choose the wrong magnetic order, or give one to a crystal that really has none."], "caution": "Some of these results are doubtful; see the notes after them.", "values": {"mean_surface_energy_J_per_m2": null, "ionisation_energy_eV": null, "electron_affinity_eV": null}, "structure": {"cell": {"a": 9.915, "b": 12.426, "c": 5.418}, "sites": [["Sr", "4a", 0, 0.1035, 0], ["Sr", "8b", 0.1947, 0.3915, 0.0338], ["As", "4a", 0, 0.3057, 0.5755], ["O", "4a", 0, 0.2945, 0.2637], ["O", "4a", 0, 0.4353, 0.6765], ["O", "8b", 0.1375, 0.2453, 0.7011], ["O", "8b", 0.1619, 0.009, 0.2688]], "relaxed_in": "r²SCAN", "starting_structure": "a calculated one from the Alexandria database", "slab": {"atoms": 240, "thickness_A": 19.0, "surface_cell": {"a": 13.4, "b": 15.9, "gamma": 97.3}}}, "ground_state": {"method": "r²SCAN", "program": "dft", "energy_above_hull_meV_per_atom": 83, "magnetic_order": "antiferromagnetic"}, "notes_on_the_results": {"notes": ["Those differ slightly, which adds to the error of any difference between the runs, and can by itself fail a check.", "The slab, or the cell that it's set against, may not have kept the crystal's state of spins and orbitals, since the slab has under a quarter of that cell's gap. More than 3.5 Å below the face, neighbouring atoms move 0.6 Å against each other as the slab relaxes, so it may no longer be a piece of this crystal. So its figures are unreliable, and none is given as a value.", "The remaining notes are on the crystal's structure and ground state.", "In its magnetic order, a distortion strains the crystal by up to 0.4% and shifts atoms by up to 0.08 Å, which is averaged out in the structure that is given."], "on_the_method": {"known_error": "None applies, since it gives no value."}}, "run_times": {"this_property": ["The learned potential PET-OMat, first guess at the structure, which DFT may not use (40 atoms): 16 s on 4 vCPUs (AMD EPYC).", "The learned potential PET-OMat, screening and relaxations of candidate slabs, 7 runs: from 10 s (at most 96 atoms) to 15 min (at most 200 atoms, 6 faces) on 16 vCPUs, summing to 38 min.", "r²SCAN single point, 18 runs (spin-polarised): from 14 s (40 atoms, 16 k-points) to 19 min (120 atoms, 25 k-points, cell with vacuum) on 16 vCPUs, summing to 2.0 h.", "r²SCAN single point, 6 runs (spin-polarised): from 4.2 min (40 atoms, 420 k-points) to 74 min (240 atoms, 20 k-points, cell with vacuum) on 32 vCPUs, summing to 3.5 h.", "r²SCAN relaxation in a fixed cell, 3 runs (4 k-points, spin-polarised, cell with vacuum): from 2.6 min (80 atoms, 5 steps) to 9.4 min (120 atoms, 15 steps) on 16 vCPUs, summing to 20 min.", "r²SCAN relaxation in a fixed cell, 2 runs (9 k-points, spin-polarised, cell with vacuum): 23 min (160 atoms, 7 steps) and 83 min (240 atoms, 13 steps) on 32 vCPUs (Intel Xeon).", "r²SCAN single point with band energies, 2 runs (spin-polarised): 14 s (40 atoms, 12 k-points, bands at 1 k-point) and 20 min (120 atoms, 4 k-points, bands at 14 k-points, cell with vacuum) on 16 vCPUs (Intel Xeon).", "r²SCAN single point with band energies (240 atoms, 20 k-points, bands at 14 k-points, spin-polarised, cell with vacuum): 90 min on 32 vCPUs (Intel Xeon).", "HSE06 single point with band energies (40 atoms, 12 k-points, bands at 6 k-points, spin-polarised): 2.3 min on 32 vCPUs (Intel Xeon).", "HSE06 single point (80 atoms, 4 k-points, spin-polarised, cell with vacuum): 5.3 min on 16 vCPUs (AMD EPYC).", "r²SCAN single point (120 atoms, 6 k-points, spin-polarised, cell with vacuum): 68 min on 16 vCPUs (AMD EPYC).", "Together these used 291 vCPU-hours.", "These runs were for 7 cuts of its faces together."]}}